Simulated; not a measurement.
{"formula": "Rb2Cd3SnP4", "space_group": "Cm", "property": "Bader charges", "method": {"name": "r²SCAN+rVV10, with Bader's analysis of the density", "program": "our DFT code", "known_error": "In our tests on over 100 crystals, our DFT code's and VASP's mean charges of an element differed by 0.01 e in the median, and by about 0.3 e at most, in perchlorates, where our DFT code's match a calculation with all the electrons."}, "notes": ["A Bader charge is not an oxidation state: in a salt it's usually smaller, and in an alloy it also counts how the atoms share the space.", "Our own script averages the atoms' charges, and gives any maximum of the density on a bond between two like atoms of a non-metal or metalloid to those atoms.", "Electrons between the atoms, as in an electride, count as an atom's unless the density has a maximum there.", "The values leave out spin–orbit coupling."], "caution": "The crystal's structure or ground state is in some doubt; see the notes after the results.", "structure": {"cell": {"a": 18.209, "b": 4.311, "c": 7.486, "beta": 114.27}, "sites": [["Rb", "2a", 0, 0, 0], ["Rb", "2a", 0.4976, 0, 0.4824], ["Cd", "2a", 0.1726, 0, 0.5128], ["Cd", "2a", 0.2978, 0, 0.9695], ["Cd", "2a", 0.6725, 0, 0.9847], ["Sn", "2a", 0.8077, 0, 0.4546], ["P", "2a", 0.1323, 0, 0.7943], ["P", "2a", 0.3547, 0, 0.6788], ["P", "2a", 0.6541, 0, 0.3111], ["P", "2a", 0.8559, 0, 0.1817]], "relaxed_in": "r²SCAN+rVV10", "starting_structure": "a calculated one, made by putting other elements into a structure from the Materials Project or the Crystallography Open Database and relaxing it with the learned potential PET-OMat"}, "values": {"mean_charges_e": {"Rb": 0.77, "Cd": 0.56, "Sn": 0.95, "P": -1.04}, "mean_basin_volumes_Å3": {"Rb": 28.0, "Cd": 21.7, "Sn": 23.1, "P": 30.9}}, "ground_state": {"method": "r²SCAN+rVV10", "program": "our DFT code", "energy_above_hull_meV_per_atom": 1, "magnetic_order": "none"}, "notes_on_the_results": {"notes": ["The remaining notes are on the crystal's structure and ground state.", "The ground state's bands, in r²SCAN+rVV10, touch or overlap only slightly, and that functional can close a real gap."]}, "run_times": {"this_property": ["Our DFT code, r²SCAN+rVV10 single point with Bader charges (10 atoms, 405 k-points): 44 s on 16 vCPUs (Intel Xeon)."]}}